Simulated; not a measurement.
{"material": "amorphous C₃₂Si₂₉N₂₆H₁₃ at 2.337 g/cm³", "nominal_atomic_percent": {"C": 32.0, "H": 13.0, "N": 26.0, "Si": 29.0}, "how_its_cells_were_made": "Learned potentials (NEPs) cooled 6 melts of about 108 atoms (starting temperature 3900 to 4000 K) at 8.5 to 140 K/ps, at the stated density. Of several coolings of each, the amorphous one of lowest energy was annealed by the learned potential PET-MAD. The amorphous ones were 6 from NEP89. VASP, in r²SCAN+rVV10 without spin, then relaxed each glass's atoms at 0 K. Springs hindered gas molecules from forming while it was hot. The density is an input. So fast a quench leaves far more dangling bonds than a real film has, and the composition may really crystallise or unmix.", "cell": "Number 6 of 6. One cell's values scatter about the glass's.", "atoms_in_the_cell": {"C": 35, "H": 14, "N": 28, "Si": 32}, "structure": {"method": "A learned potential's quench, last relaxed in r²SCAN+rVV10 by our DFT code.", "cubic_cell_side_angstrom": 10.703, "positions_angstrom": {"C": [[4.88, 6.08, 7.87], [10.16, 3.56, 4.36], [5.62, 8.93, 0.41], [3.81, 5.89, 1.85], [3.37, 2.82, 1.75], [3.8, 7.17, 1.0], [2.6, 1.67, 1.43], [6.8, 0.72, 6.6], [5.1, 7.6, 0.81], [8.37, 3.34, 2.77], [5.76, 10.48, 5.96], [1.03, 0.63, 10.46], [1.21, 4.8, 8.71], [5.17, 0.93, 9.77], [5.69, 2.37, 5.1], [10.26, 8.57, 4.09], [6.9, 2.06, 5.93], [1.54, 1.73, 0.56], [0.73, 4.32, 4.7], [7.52, 2.87, 3.77], [9.66, 3.75, 3.07], [6.05, 2.7, 3.79], [9.39, 7.77, 3.42], [1.63, 4.79, 3.56], [6.44, 4.63, 0.54], [8.07, 2.5, 5.01], [9.66, 5.93, 0.17], [6.13, 3.35, 0.88], [1.16, 0.52, 9.11], [10.51, 4.37, 2.05], [10.0, 5.01, 1.01], [4.78, 4.86, 8.79], [9.44, 2.74, 5.28], [1.24, 4.58, 2.28], [0.45, 5.75, 8.16]], "H": [[0.71, 3.84, 8.79], [10.14, 5.45, 7.84], [9.28, 5.68, 9.87], [0.47, 5.15, 5.39], [0.5, 10.52, 0.27], [8.05, 3.78, 7.83], [1.2, 2.72, 0.23], [5.34, 0.33, 5.09], [0.7, 10.35, 8.64], [8.04, 3.49, 1.76], [5.32, 5.07, 9.72], [9.81, 1.28, 8.67], [9.86, 7.12, 2.66], [7.11, 4.85, 10.41]], "N": [[9.3, 1.26, 7.8], [6.4, 7.53, 5.62], [2.59, 1.82, 4.86], [3.29, 3.92, 6.19], [1.03, 2.45, 6.99], [4.43, 5.82, 4.67], [8.86, 9.35, 6.88], [2.22, 7.64, 9.28], [0.28, 0.22, 5.56], [0.84, 8.12, 1.27], [7.89, 9.79, 9.18], [7.78, 7.0, 8.21], [6.75, 5.14, 6.05], [2.21, 7.53, 4.01], [2.89, 9.76, 5.74], [10.16, 8.19, 9.33], [6.74, 6.39, 3.01], [7.04, 0.29, 1.12], [5.42, 3.61, 8.18], [8.38, 8.39, 1.03], [1.93, 10.15, 3.14], [4.2, 9.23, 8.33], [6.61, 9.17, 3.3], [3.02, 2.78, 9.09], [3.76, 1.27, 7.26], [3.04, 9.74, 0.36], [0.69, 8.3, 6.65], [2.98, 7.04, 6.65]], "Si": [[3.99, 2.35, 5.78], [9.96, 7.76, 0.36], [5.03, 2.94, 2.32], [8.65, 8.39, 8.38], [4.48, 9.94, 9.98], [1.8, 3.22, 5.67], [8.1, 0.04, 7.69], [6.14, 6.07, 4.66], [2.16, 8.14, 5.69], [4.12, 10.23, 6.89], [2.08, 1.75, 8.14], [3.9, 5.59, 6.31], [7.71, 7.88, 2.68], [10.23, 9.34, 5.84], [3.1, 10.63, 1.88], [6.61, 6.57, 7.15], [2.34, 8.14, 0.27], [0.74, 7.56, 8.3], [5.73, 10.1, 2.0], [2.77, 4.49, 1.14], [3.63, 7.54, 8.2], [1.9, 0.22, 4.79], [6.26, 1.57, 0.27], [7.37, 9.52, 0.1], [6.8, 3.7, 7.03], [1.15, 8.56, 3.03], [4.56, 2.17, 8.66], [3.08, 6.04, 3.58], [5.71, 6.02, 1.62], [2.9, 4.45, 9.46], [10.32, 1.62, 6.46], [6.36, 9.05, 4.99]]}}, "density": {"method": "It's an input.", "g_per_cm3": 2.34}, "pressure": {"method": "The static pressure at that density, in r²SCAN+rVV10 by our DFT code.", "known_error": "It was within 1.5 GPa of VASP's in 19 films. It depends on the quench, and isn't a prediction of a deposited film's stress.", "gpa": -4.6}, "thermal_conductivity": {"method": "Calculated by the harmonic theory of Allen and Feldman, in r²SCAN+rVV10 without spin, by our plane-wave PAW DFT code. That relaxed the cell's atoms again at its volume, to 0.003 eV/Å, and found its force constants by perturbation theory, at 500 eV and the k-point (¼, ¼, ¼). They were interpolated to 4×4×4 wavevectors. The long-ranged forces of the Born charges are left out in this cell, where the filled and empty levels at that k-point, which may be a defect's, lie within 0.5 eV, and the levels there are smeared by 0.05 eV. A mode's diffusivity sums its couplings to the others by the heat flux, and we gave that sum's delta function a Gaussian's standard deviation of 1.9 meV, which is four spacings of the lower half of the modes. The modes have Bose–Einstein statistics, and the structure is frozen at every temperature. Anharmonicity, the long free paths of sound waves, any electrons' heat and a film's interfaces are left out.", "known_error": "It failed its check, and can read far too low. For 17 films of silicon nitride, silicon and carbon at room temperature, it gave a median 0.7 of the measured value, and 0.4 to 1.0 for eight in ten. It told them apart no better than one constant does. Hydrogenated silicon came out at a third of the measured value, and a bulk diamond-like carbon at under a tenth. Three carbon films read 0.8 to 1.5 at room temperature, and 0.4 to 0.9 at 100 K.", "cautions": ["Some of these results are doubtful; see the notes after them."], "at_300_k_w_per_m_k": 1.03, "along_x_y_and_z_at_300_k_w_per_m_k": [1.04, 0.983, 1.06], "by_temperature_w_per_m_k": {"100 K": 0.398, "150 K": 0.635, "200 K": 0.812, "250 K": 0.939, "300 K": 1.03, "400 K": 1.15, "500 K": 1.21, "600 K": 1.25}, "notes_on_the_results": {"cautions": ["In this cell, halving or doubling the Gaussian changes the value at 100 K by 15%."]}}, "run_times": ["r²SCAN+rVV10 relaxation, perturbation theory and Allen–Feldman sums in our DFT code (109 atoms): 641 s on 16 vCPUs (AMD EPYC)."]}